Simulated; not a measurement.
{"formula": "WMoSe4", "space_group": "P-3m1", "property": "electric field gradients and quadrupole couplings", "method": {"name": "r²SCAN+rVV10", "program": "dft", "known_error": "In our tests on 74 crystals, 83 quadrupole couplings of various elements lay typically 10% from the measured ones, and within 25% four times in five, though small ones can be far off."}, "notes": ["The gradients are for atoms at rest. Vzz is the tensor's principal value of largest size. A coupling is the size of eQVzz/h, for the isotope's tabulated quadrupole moment Q (Stone, IAEA, INDC(NDS)-0833, 2021). A site's number counts its element's sites in the structure's order.", "Spin–orbit coupling is left out, which can move the gradients at and beside W. In our tests it moved some heavy elements' by next to nothing, and Bi's in Bi₂Se₃ by over half.", "We haven't compared a gradient at W with measurement, so the known error doesn't cover it."], "caution": "The crystal's structure or ground state is in some doubt; see the notes after the results.", "values": {"sites": {"W": {"Vzz_1e21_V_per_m2": -17.5, "asymmetry": 0.0}, "Mo": {"Vzz_1e21_V_per_m2": -7.11, "asymmetry": 0.0, "Vzz_axis": "along c", "isotope": "95Mo", "quadrupole_coupling_size_MHz": 3.78, "highest_NQR_line_MHz": 1.13}, "Se1": {"Vzz_1e21_V_per_m2": -10.5, "asymmetry": 0.0}, "Se2": {"Vzz_1e21_V_per_m2": -10.5, "asymmetry": 0.0}, "Se3": {"Vzz_1e21_V_per_m2": -8.43, "asymmetry": 0.0}, "Se4": {"Vzz_1e21_V_per_m2": -8.49, "asymmetry": 0.0}}}, "structure": {"cell": {"a": 3.303, "c": 26.241}, "sites": [["W", "2d", "1/3", "2/3", 0.1252], ["Mo", "2d", "1/3", "2/3", 0.6247], ["Se", "2d", "1/3", "2/3", 0.3121], ["Se", "2d", "1/3", "2/3", 0.4384], ["Se", "2d", "1/3", "2/3", 0.8113], ["Se", "2d", "1/3", "2/3", 0.9382]], "relaxed_in": "r²SCAN+rVV10", "starting_structure": "a calculated one from the Alexandria database"}, "ground_state": {"method": "r²SCAN+rVV10", "program": "dft", "energy_above_hull_meV_per_atom": 1, "magnetic_order": "none"}, "notes_on_the_results": {"notes": ["By Löwdin's projections, Mo's d orbitals hold 5.24 electrons, and dxy + dx²−y² − (dxz + dyz)/2 − dz² is +0.01, with z along the axis of Vzz. These counts move charge from anions to cations, so they compare only between sites with like neighbours, and to about 0.03 electron. A positive imbalance makes Vzz more positive, but uneven p orbitals, which aren't counted, often outweigh it.", "The remaining notes are on the crystal's structure and ground state.", "At its size, the gap in r²SCAN+rVV10 is typically 20 to 40% too narrow, by our tests, and can be under half the real one."]}, "run_times": {"this_property": ["r²SCAN+rVV10 single point with electric field gradients (12 atoms, 225 k-points): 24 s on 4 vCPUs (AMD EPYC).", "r²SCAN+rVV10 single point (12 atoms, 225 k-points): 25 s on 4 vCPUs (AMD EPYC).", "Together these used 3.3 vCPU-minutes."]}}